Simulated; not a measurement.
{"formula": "RbGd2F7", "space_group": "Cmmm", "property": "altermagnetism and spin splitting", "method": {"name": "r²SCAN", "program": "dft", "known_error": "Its classing of a given order agreed with a second analysis for all 137 antiferromagnets in our tests, so it is as sure as the calculated order and structure."}, "notes": ["These values belong to the calculated collinear order, which may well not be the real one, and another order would have others.", "In the calculated order, spins are opposed in all of the Gd–Gd pairs at 3.79 Å and in none at 4.43 Å. The real crystal's pattern can be another.", "The remaining notes are on the crystal's structure and ground state.", "The gap of a halide in r²SCAN is typically 25 to 35% too narrow, by our tests.", "r²SCAN can choose the wrong magnetic order, or give one to a crystal that really has none."], "caution": "The crystal's structure or ground state is in some doubt; see the notes after the results.", "structure": {"cell": {"a": 7.141, "b": 11.463, "c": 4.432}, "sites": [["Rb", "2a", 0, 0, 0], ["Gd", "4j", 0, 0.3056, 0.5], ["F", "2c", 0.5, 0, 0.5], ["F", "4i", 0, 0.2856, 0], ["F", "8q", 0.1898, 0.1437, 0.5]], "relaxed_in": "r²SCAN", "starting_structure": "a calculated one from the Open Quantum Materials Database"}, "values": {"is_altermagnet": false, "largest_spin_moment_within_a_sphere_μB": 6.85}, "ground_state": {"method": "r²SCAN", "program": "dft", "energy_above_hull_meV_per_atom": 47, "magnetic_order": "antiferromagnetic", "kind_of_order_is_decided_in_this_method": false}, "notes_on_the_results": {"notes": ["It isn't an altermagnet, since an inversion takes one spin's atoms to the other's, which makes the two spins' bands the same at every k-point. None of the orders that were searched is one.", "The remaining notes are on the crystal's structure and ground state.", "The magnetic order is undecided, since the lowest states are too close to rank with confidence.", "The gap depends on the order: in r²SCAN and on the same k-points, another state, with a net moment of 14.0 μB per formula unit, has a gap that is 0.10 eV narrower."]}}